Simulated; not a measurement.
{"formula": "C7H8IN", "space_group": "P2_12_12_1", "property": "spin–orbit splittings at the band edges", "method": {"name": "r²SCAN with spin–orbit coupling", "program": "dft", "known_error": "In our tests on 11 semiconductors with no atom heavier than tellurium, r²SCAN's split-off energies were typically 5% under the measured ones (in Carrier and Wei, arXiv:cond-mat/0403409), while its gaps are usually too narrow, and its spin splittings have had only one test against measurement (Sakano et al., arXiv:1205.3005)."}, "notes": ["The bands, and so the gap, were made self-consistent with spin–orbit coupling, with no atom moved.", "Coordinates of k are in the reciprocal axes of the conventional cell.", "The remaining notes are on the crystal's structure and ground state.", "In a crystal of molecules, the gap in r²SCAN+rVV10 was typically 35 to 45% narrower than by G₀W₀ in our tests."], "values": {"r²SCAN_gap_without_the_coupling_eV": 3.39, "r²SCAN_gap_with_the_coupling_eV": 3.38, "valence_top_at": "Γ", "conduction_bottom_at": "near k = (0.33, 0.33, 0)", "valence_spin_splitting_meV": 0, "valence_spin_splitting_coefficient_α_eV_Å": "under 0.05", "conduction_spin_splitting_meV": 13}, "structure": {"cell": {"a": 5.492, "b": 8.691, "c": 15.306}, "sites": [["C", "4a", 0.0292, 0.0042, 0.4226], ["C", "4a", 0.0228, 0.6374, 0.9329], ["C", "4a", 0.0477, 0.5194, 0.3994], ["C", "4a", 0.1081, 0.5324, 0.9944], ["C", "4a", 0.1344, 0.4146, 0.3384], ["C", "4a", 0.1491, 0.6623, 0.8555], ["C", "4a", 0.1743, 0.5478, 0.4771], ["H", "4a", 0.0774, 0.1985, 0.9774], ["H", "4a", 0.0326, 0.3942, 0.2788], ["H", "4a", 0.048, 0.8811, 0.4091], ["H", "4a", 0.121, 0.0804, 0.1132], ["H", "4a", 0.0636, 0.5557, 0.1336], ["H", "4a", 0.1457, 0.1982, 0.5539], ["H", "4a", 0.2104, 0.0546, 0.4261], ["H", "4a", 0.1267, 0.6436, 0.598], ["N", "4a", 0.0953, 0.662, 0.5338], ["I", "4a", 0.0049, 0.8172, 0.7633]], "relaxed_in": "r²SCAN+rVV10", "starting_structure": "a measured one from the Crystallography Open Database"}, "ground_state": {"method": "r²SCAN+rVV10", "program": "dft", "energy_above_hull_meV_per_atom": 202, "magnetic_order": "none"}, "notes_on_the_results": {"notes": ["Without the coupling, neither edge is a threefold level that lies clear of the other bands, so no split-off energy is given.", "Spins at the valence edge: the band's two branches lie within 1 meV of each other. Near Γ they have no splitting that is linear in k, or one with a coefficient under 0.05 eV Å. The fit gives about 0.025, which is too small to be resolved here.", "Spins at the conduction edge: the band's two branches lie 13 meV apart. The edge is a valley away from the k-points at which time reversal makes them meet, so it has no linear coefficient.", "The remaining notes are on the crystal's structure and ground state.", "Its volume ends 7% smaller than in the measured structure from which it began. The calculation leaves out thermal and zero-point expansion."]}, "run_times": {"this_property": ["r²SCAN single point (68 atoms, 12 k-points): 48 s on 4 vCPUs (Intel Xeon).", "r²SCAN single point (68 atoms, 60 k-points): 18 s on 16 vCPUs (AMD EPYC).", "r²SCAN single point with band energies, 2 runs (68 atoms, 12 k-points): 11 s (bands at 14 k-points) and 26 s (bands at 37 k-points) on 16 vCPUs (AMD EPYC).", "r²SCAN+SOC single point with band energies (68 atoms, 12 k-points, with a search for the band edges over many further k-points): 2.0 min on 16 vCPUs (AMD EPYC).", "Together these used 51 vCPU-minutes."]}}